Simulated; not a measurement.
{"title": "SiH₃CH₃(g) → SiH₂CH₃* + H*, at the two atoms of one dimer (bare Ge and bare Ge) on Ge(001)-2×1, strained by −3.0% in its plane", "sort": "dissociative adsorption", "process": "epitaxy on Ge from the vapour, or its doping, pretreatment or contamination", "equation": "SiH₃CH₃(g) → SiH₂CH₃* + H*", "surface": "Ge(001)-2×1, strained by −3.0% in its plane: rows of dimers, eight to a cell. It is clean. The site is the two atoms of one dimer (Ge and Ge), which are bare. In the equation, * marks a group on the surface.", "molecules": ["methylsilane"], "series": [{"series": "dissociative adsorption, as the strain changes (reaction: SiH₃CH₃(g) → SiH₂CH₃* + H*; crystal: Ge; face: (001)-2×1; cover of the other sites: none; at the two atoms of one dimer (bare Ge and bare Ge))", "what_changes": "the strain", "here": "strained by −3.0% in its plane"}, {"series": "dissociative adsorption, as the crystal changes (reaction: SiH₃CH₃(g) → SiH₂CH₃* + H*; face: (001)-2×1; cover of the other sites: none; site: the two atoms of one dimer; strain: strained by −3.0% in its plane)", "what_changes": "the crystal", "here": "Ge, at the two atoms of one dimer (bare Ge and bare Ge)"}, {"series": "dissociative adsorption, as the reaction changes (crystal: Ge; face: (001)-2×1; cover of the other sites: none; strain: strained by −3.0% in its plane; at the two atoms of one dimer (bare Ge and bare Ge))", "what_changes": "the reaction", "here": "SiH₃CH₃(g) → SiH₂CH₃* + H*"}], "method": {"slab": "The slab has 7 atomic layers, and was built, before its strain, at the bulk's r²SCAN+rVV10 lattice constants. Its lowest two layers are held, as is the underside's ending of H. The top's reconstruction and cover were chosen, and weren't tested against others. For this record DFT relaxed all but the 64 held atoms of the slab's 144 (Ge₁₁₂H₃₂), in a periodic cell of 15.52 by 15.52 Å at 90° (2.41 nm²) that is 27.5 Å high.", "dft": "Plane-wave PAW DFT in our DFT code, with a cutoff of 510 eV (around which the plane waves fade out), the single k-point (0.25, 0.25), Gaussian smearing of 0.02 eV and a dipole correction. Each gas is one molecule in a box, at the same cutoff. Structures were converged on r²SCAN+rVV10's own forces, to 0.03 eV/Å unless a doubt says otherwise, by our optimiser, in which a learned potential only chooses the next point. Each energy is then a single point with a search for lower electronic states, magnetic ones included. The values in HSE06-D3(BJ), rev-vdW-DF2 and RPBE are such single points on r²SCAN+rVV10's structures, and not those methods' own minima or saddles. RPBE has no dispersion term, so can put a state that dispersion binds, as it does a large adsorbed molecule, far too high.", "search": "Paths were searched with the potential PET-MAD (PET-MAD-S 1.6, learned from r²SCAN without spin), with D3(BJ) added. From 2 choices of reacting atoms it relaxed 259 poses with the bonds half made, tried to climb from 39 of them to saddles, and drove the bonds from 52 other starts, and found 11 paths, repeats included. Some of those tries were on this slab with its other bare atoms of group IV capped by H, since the potential can let them catch the fragments. A saddle from there was only a first guess on the bare slab. 3 of the lowest paths were then tried in DFT. The record gives one that runs downhill from the gas if there is one, and otherwise the lowest, preferring those without side reactions. Each saddle has a negative curvature in DFT, and was followed down on both sides. A lower path, or another reaction altogether, may exist. Any barrier between the gas and the path's start wasn't searched for in DFT.", "zero_point_terms": "They are harmonic, from the vibrations of 14 atoms at and around the reacting bonds, with all the others held. Each is for r²SCAN+rVV10's own states, and needn't suit a method whose value is between others.", "warnings": "The optimiser's points go through the program's interface for dynamics, which can warn of a trajectory's energy whenever the search jumps to an unrelated structure. A real change of electronic state at a given structure shows against its single point, and is then listed as a doubt."}, "known_errors": ["This sort of step missed our check against measurements. Against 3 measured activation energies of hydrides' and HCl's sticking on Si(001) and Ge(001), with zero-point terms added and the lowest of our mechanisms for each, r²SCAN+rVV10 was off by 0.33 eV on average (98% of their mean size), and too low in each. On the same structures the error was 0.26 eV (77%) in HSE06-D3(BJ), 0.21 eV (62%) in rev-vdW-DF2, 0.19 eV (57%) in RPBE. An apparent activation energy of sticking is only a rough measure of the saddle's energy from the gas.", "In 94 random steps of this kind, a second search with two to four times the tries found a path more than 0.1 eV lower, or one with no barrier, in 6, where barriers averaged 1.0 eV. Six slower ones hadn't ended, and neither search can find a mechanism that wasn't among its routes.", "On our structures, mostly of non-metals, VASP's single points repeated 133 of r²SCAN+rVV10's barriers to 0.008 eV on average (1% of their mean size), and 159 reaction energies to 0.012 eV (1%). A finer k-mesh moved such values by under 0.01 eV on average (under 1%), and by 0.17 eV at most.", "Energies are electronic ones, extrapolated to no smearing, with no zero-point, thermal or entropy terms and no spin–orbit coupling. They hold for this slab and coverage, and the slab's size wasn't varied for this case."], "reacting_bonds": {"site_and_mechanism": "SiH₂CH₃ goes to a surface Ge atom and H to the other", "bonds_to_form": ["Si145–Ge12", "H150–Ge11"], "bonds_to_break": ["Si145–H150"]}, "outcome": "One saddle was found on the path.", "values": [{"quantity": "barrier", "definition": "The energy of the saddle less that of the adsorbed complex. The path itself starts 0.04 eV above the latter, and no barrier between those two was calculated.", "eV": {"r²SCAN+rVV10": 0.66, "HSE06-D3(BJ)": 0.76, "rev-vdW-DF2": 0.78, "RPBE": 0.67}, "agreement": "The slab's 3 methods with dispersion span 0.12 eV, or 18% of r²SCAN+rVV10's value.", "zero_point_term_to_add_eV": {"r²SCAN+rVV10": -0.04}}, {"quantity": "saddle's energy from the gas", "definition": "The energy of the saddle less that of the reactants apart. It's negative where the saddle lies below the gas's level.", "eV": {"r²SCAN+rVV10": 0.16, "HSE06-D3(BJ)": 0.13, "rev-vdW-DF2": 0.38, "RPBE": 0.87}, "agreement": "The slab's 3 methods with dispersion agree on the sign, and span 0.25 eV, or 156% of r²SCAN+rVV10's value. RPBE, without dispersion, has the same sign as r²SCAN+rVV10.", "zero_point_term_to_add_eV": {"r²SCAN+rVV10": -0.03}}, {"quantity": "reverse barrier", "definition": "The energy of the saddle less that of the path's end.", "eV": {"r²SCAN+rVV10": 1.76, "HSE06-D3(BJ)": 1.83, "rev-vdW-DF2": 1.59, "RPBE": 1.6}, "agreement": "The slab's 3 methods with dispersion span 0.24 eV, or 14% of r²SCAN+rVV10's value.", "zero_point_term_to_add_eV": {"r²SCAN+rVV10": -0.05}}, {"quantity": "largest rise", "definition": "Each method's own largest rise from one state to a later one, between the reactants and the products, among the states that it calculated. In r²SCAN+rVV10 it's from the adsorbed complex to the saddle.", "eV": {"r²SCAN+rVV10": 0.66, "HSE06-D3(BJ)": 0.76, "rev-vdW-DF2": 0.78, "RPBE": 0.87}, "agreement": "The slab's 3 methods with dispersion span 0.12 eV, or 18% of r²SCAN+rVV10's value.", "zero_point_term_to_add_eV": {"r²SCAN+rVV10": -0.04}}, {"quantity": "adsorption energy", "definition": "The energy of the adsorbed complex less that of the reactants apart. It's negative where the gas binds, before it reacts. Only places near the reacting sites were searched.", "eV": {"r²SCAN+rVV10": -0.51, "HSE06-D3(BJ)": -0.62, "rev-vdW-DF2": -0.39, "RPBE": 0.2}, "agreement": "The slab's 3 methods with dispersion agree on the sign, and span 0.23 eV, or 45% of r²SCAN+rVV10's value. RPBE, without dispersion, has the opposite sign to r²SCAN+rVV10.", "zero_point_term_to_add_eV": {"r²SCAN+rVV10": 0.02}}, {"quantity": "reaction energy", "definition": "The energy of the path's end less that of the reactants apart. It's negative where the step releases energy. The product is the minimum in which this path ends, and may not be the lowest.", "eV": {"r²SCAN+rVV10": -1.6, "HSE06-D3(BJ)": -1.69, "rev-vdW-DF2": -1.21, "RPBE": -0.73}, "agreement": "The slab's 3 methods with dispersion agree on the sign, and span 0.48 eV, or 30% of r²SCAN+rVV10's value. RPBE, without dispersion, has the same sign as r²SCAN+rVV10.", "zero_point_term_to_add_eV": {"r²SCAN+rVV10": 0.03}}], "rate_constants": {"about": "log₁₀ of rates in s⁻¹ over one saddle at one site, by harmonic transition-state theory. Each takes its method's energies, and r²SCAN+rVV10's quantum vibrations of the atoms that the zero-point terms cover, with those under 50 cm⁻¹ raised to that. The spread is that of the methods with dispersion. It isn't the whole error, since tunnelling, other paths, anharmonic motion and the other atoms' entropy are left out. None is given where a barrier is too low for the theory, or from a molecule that the method binds by under 3kT. They haven't been checked against measurements, and aren't rates of growth or etching.", "tables": [{"of": "From the gas over the saddle. It's for a free site and an ideal gas at 1 Torr, and holds while adsorbed molecules mostly desorb again. None is given where they would mostly fill the site.", "rates": [{"celsius": 300, "log10_per_second": {"r²SCAN+rVV10": 0.4, "HSE06-D3(BJ)": 0.6, "rev-vdW-DF2": -1.6, "RPBE": -5.8}, "spread_in_decades": 2.2}, {"celsius": 400, "log10_per_second": {"r²SCAN+rVV10": 0.7, "HSE06-D3(BJ)": 0.9, "rev-vdW-DF2": -1.0, "RPBE": -4.6}, "spread_in_decades": 1.9}, {"celsius": 500, "log10_per_second": {"r²SCAN+rVV10": 0.9, "HSE06-D3(BJ)": 1.1, "rev-vdW-DF2": -0.5, "RPBE": -3.7}, "spread_in_decades": 1.6}]}, {"of": "From the adsorbed complex over the saddle. The molecule can desorb instead, so this doesn't rank gases by how readily they react.", "rates": [{"celsius": 300, "log10_per_second": {"r²SCAN+rVV10": 7.0, "HSE06-D3(BJ)": 6.2, "rev-vdW-DF2": 6.0, "RPBE": null}, "spread_in_decades": 1.0}, {"celsius": 400, "log10_per_second": {"r²SCAN+rVV10": 7.8, "HSE06-D3(BJ)": 7.1, "rev-vdW-DF2": 7.0, "RPBE": null}, "spread_in_decades": 0.8}, {"celsius": 500, "log10_per_second": {"r²SCAN+rVV10": 8.4, "HSE06-D3(BJ)": 7.8, "rev-vdW-DF2": 7.7, "RPBE": null}, "spread_in_decades": 0.7}]}, {"of": "Backwards from the path's end over the saddle.", "rates": [{"celsius": 300, "log10_per_second": {"r²SCAN+rVV10": -2.0, "HSE06-D3(BJ)": -2.6, "rev-vdW-DF2": -0.5, "RPBE": -0.6}, "spread_in_decades": 2.1}, {"celsius": 400, "log10_per_second": {"r²SCAN+rVV10": 0.3, "HSE06-D3(BJ)": -0.2, "rev-vdW-DF2": 1.5, "RPBE": 1.5}, "spread_in_decades": 1.7}, {"celsius": 500, "log10_per_second": {"r²SCAN+rVV10": 1.9, "HSE06-D3(BJ)": 1.5, "rev-vdW-DF2": 3.1, "RPBE": 3.0}, "spread_in_decades": 1.6}]}]}, "states": {"about": "All of these are r²SCAN+rVV10's, unless a key names another method. An atom's number is its place in the cell, and a bonded neighbour is any atom within about 1.3 times the sum of the covalent radii, which at a saddle can be a mere contact. Energies count from the surface before the step, with any arriving gas far away. An imaginary wavenumber is from DFT's curvature along a direction that the optimiser's model gave, so its size is a lower limit. Stiff vibrations are the harmonic ones above 1300 cm⁻¹, of the atoms around the reacting bonds alone. Bader's charges are left out where their basins were doubtful, and on a slab with covalent bonds between like atoms, where their signs can mislead. Löwdin's are on another scale, and are too positive by the electrons that their orbitals miss, as their mean shows. A slab's gap and edges are those of the whole thin slab at its k-points, surface states and underside included, so they aren't the material's own. Those points omit Γ, so they can overstate even the slab's gap, and serve only to compare states. Where a molecule has no bound empty level, its LUMO is a state of its box. The dipole is the whole cell's, and is positive where its positive end is on top.", "in_order": [{"state": "the surface before the step", "is": "a minimum", "bonded_neighbours_Å": {"Ge11": "Ge27 2.41, Ge23 2.41, Ge12 2.52", "Ge12": "Ge24 2.50, Ge28 2.50, Ge11 2.52"}, "loewdin_charges_e": {"Ge11": 0.21, "Ge12": -0.09, "mean of all atoms": 0.03}, "gap_eV": {"r²SCAN+rVV10": 0.78, "HSE06-D3(BJ)": 1.16}, "band_edges_from_the_vacuum_eV": {"r²SCAN+rVV10": {"highest_filled": -5.02, "lowest_empty": -4.24}, "HSE06-D3(BJ)": {"highest_filled": -5.12, "lowest_empty": -3.97}}, "dipole_e_Å": -0.09}, {"state": "the arriving gas", "is": "a molecule of SiCH₆", "lengths_Å": {"Si145–H150": 1.48}, "stiff_vibrations_per_cm": [1457, 1458, 2216, 2217, 2221, 3039, 3117, 3118], "bonded_neighbours_Å": {"Si145": "H152 1.48, H151 1.48, H150 1.48, C146 1.87", "H150": "Si145 1.48"}, "loewdin_charges_e": {"Si145": 0.74, "H150": -0.1, "mean of all atoms": 0.04}, "homo_lumo_gap_eV": {"r²SCAN+rVV10": 8.06, "HSE06-D3(BJ)": 8.33}}, {"state": "the adsorbed complex", "is": "a minimum off the path, the lowest that was found with the gas whole, which may lie at another site", "energy_eV": -0.51, "lengths_Å": {"Si145–H150": 1.48, "H152–Ge11": 1.91, "Si145–Ge11": 3.27}, "stiff_vibrations_per_cm": [1435, 1437, 1905, 2229, 2247, 3027, 3106, 3117], "bonded_neighbours_Å": {"Ge11": "H152 1.91, Ge23 2.43, Ge27 2.43, Ge12 2.55", "Si145": "H151 1.48, H150 1.48, H152 1.54, C146 1.85", "H150": "Si145 1.48", "H152": "Si145 1.54, Ge11 1.91"}, "loewdin_charges_e": {"Ge11": 0.19, "Si145": 0.82, "H150": -0.07, "H152": -0.1, "mean of all atoms": 0.03}, "gap_eV": {"r²SCAN+rVV10": 0.79, "HSE06-D3(BJ)": 1.16}, "dipole_e_Å": 0.23, "other_bonds_since_the_reactants": "Ge11–H152 formed"}, {"state": "the path's start", "is": "a minimum", "energy_eV": -0.47, "lengths_Å": {"Si145–Ge12": 3.91, "H150–Ge11": 1.92, "Si145–H150": 1.54}}, {"state": "the saddle", "is": "a saddle", "energy_eV": 0.16, "lengths_Å": {"Si145–Ge12": 2.72, "H150–Ge11": 1.64, "Si145–H150": 1.84}, "angles_deg": {"H150–Si145–Ge12": 81, "Si145–H150–Ge11": 118}, "imaginary_wavenumber_per_cm": 301, "stiff_vibrations_per_cm": [1437, 1450, 1677, 2131, 2168, 3025, 3096, 3128], "bonded_neighbours_Å": {"Ge11": "H150 1.64, Ge23 2.42, Ge27 2.43, Ge12 2.52, Si145 2.99", "Ge12": "Ge24 2.45, Ge28 2.46, Ge11 2.52, Si145 2.72", "Si145": "H151 1.49, H152 1.50, H150 1.84, C146 1.86, Ge12 2.72, Ge11 2.99", "H150": "Ge11 1.64, Si145 1.84"}, "loewdin_charges_e": {"Ge11": 0.12, "Ge12": -0.16, "Si145": 0.78, "H150": -0.05, "mean of all atoms": 0.03}, "gap_eV": {"r²SCAN+rVV10": 0.8, "HSE06-D3(BJ)": 1.17}, "dipole_e_Å": 0.15}, {"state": "the path's end", "is": "a minimum", "energy_eV": -1.6, "lengths_Å": {"Si145–Ge12": 2.37, "H150–Ge11": 1.54, "Si145–H150": 4.19}, "stiff_vibrations_per_cm": [1447, 1449, 2044, 2173, 2199, 3021, 3095, 3103], "bonded_neighbours_Å": {"Ge11": "H150 1.54, Ge27 2.43, Ge23 2.43, Ge12 2.49", "Ge12": "Si145 2.37, Ge24 2.43, Ge28 2.43, Ge11 2.49", "Si145": "H152 1.49, H151 1.49, C146 1.87, Ge12 2.37", "H150": "Ge11 1.54"}, "loewdin_charges_e": {"Ge11": 0.09, "Ge12": -0.02, "Si145": 0.64, "H150": -0.02, "mean of all atoms": 0.03}, "gap_eV": {"r²SCAN+rVV10": 0.8, "HSE06-D3(BJ)": 1.17}, "dipole_e_Å": 0.07}]}, "structures": {"about": "Positions in Å of the reacting groups and the atoms that hold them, with the vacuum along +z. The slab is periodic in its plane, so two bonded atoms may be printed a cell apart. The minima and saddles are r²SCAN+rVV10's.", "the path's start": "Ge11 8.67 7.76 15.22; Ge12 11.11 7.76 15.98; Ge23 7.84 5.68 14.28; Ge24 11.56 5.97 14.30; Ge27 7.84 9.84 14.28; Ge28 11.56 9.55 14.30; Si145 7.99 7.54 18.34; C146 8.79 9.06 19.04; H147 8.99 8.91 20.10; H148 9.74 9.27 18.54; H149 8.14 9.93 18.93; H150 7.66 7.80 16.85; H151 8.85 6.34 18.37; H152 6.66 7.25 18.92", "the saddle": "Ge11 8.54 7.76 15.28; Ge12 11.02 7.76 15.77; Ge23 7.84 5.67 14.27; Ge24 11.55 5.91 14.26; Ge27 7.84 9.86 14.29; Ge28 11.56 9.62 14.27; Si145 9.59 7.46 18.07; C146 10.17 9.07 18.80; H147 9.95 9.08 19.87; H148 11.24 9.21 18.65; H149 9.64 9.91 18.35; H150 8.20 7.74 16.89; H151 10.43 6.25 18.24; H152 8.34 7.07 18.80", "the path's end": "Ge11 8.41 7.76 15.51; Ge12 10.89 7.76 15.57; Ge23 7.86 5.72 14.31; Ge24 11.56 5.86 14.23; Ge27 7.85 9.80 14.30; Ge28 11.55 9.66 14.21; Si145 12.03 7.93 17.65; C146 11.96 9.70 18.26; H147 12.41 9.79 19.25; H148 12.52 10.35 17.59; H149 10.93 10.06 18.32; H150 7.90 7.77 16.96; H151 13.44 7.50 17.43; H152 11.40 7.00 18.63"}, "run_times": ["relaxations with the learned potential PET-MAD and D3(BJ) (144 atoms): 31 s on 8 vCPUs (Intel Xeon).", "r²SCAN+rVV10 relaxation in our DFT code, with the learned potential PET-MAD choosing the steps, 5 runs (144 to 152 atoms): 101 to 406 s each on 16 vCPUs (AMD EPYC, Intel Xeon, Intel Xeon 6975P-C).", "r²SCAN+rVV10 single point in our DFT code, with a search for lower electronic states, 8 runs (144 to 152 atoms): 209 to 850 s each on 16 vCPUs (AMD EPYC, Intel Xeon).", "search for the step's paths with the learned potential PET-MAD and D3(BJ), 2 runs (152 to 166 atoms): 3,412 to 3,669 s each on 16 vCPUs (AMD EPYC, Intel Xeon).", "r²SCAN+rVV10 relaxation of a molecule in our DFT code, with the learned potential PET-MAD choosing the steps (8 atoms): 19 s on 8 vCPUs (AMD EPYC).", "r²SCAN+rVV10 single point of a molecule in our DFT code, with a search for lower electronic states (8 atoms): 18 s on 8 vCPUs (AMD EPYC).", "r²SCAN+rVV10 search for saddles and their ends in our DFT code, with the learned potential PET-MAD choosing the steps (152 atoms): 5,488 s on 16 vCPUs (Intel Xeon).", "rev-vdW-DF2 single point of a molecule in our DFT code, with a search for lower electronic states (8 atoms): 14 s on 8 vCPUs (AMD EPYC).", "RPBE single point of a molecule in our DFT code, with a search for lower electronic states (8 atoms): 9 s on 8 vCPUs (AMD EPYC).", "HSE06-D3(BJ) single point of a molecule in our DFT code, with a search for lower electronic states (8 atoms): 14 s on 8 vCPUs (AMD EPYC).", "rev-vdW-DF2 single point in our DFT code, with a search for lower electronic states (144 atoms): 157 s on 16 vCPUs (AMD EPYC).", "RPBE single point in our DFT code, with a search for lower electronic states (144 atoms): 191 s on 16 vCPUs (Intel Xeon).", "a run of our DFT code that needed more memory, 2 runs (144 to 152 atoms): 476 to 726 s each on 16 vCPUs (AMD EPYC, Intel Xeon).", "HSE06-D3(BJ) single point in our DFT code, with a search for lower electronic states (144 atoms): 1,882 s on 32 vCPUs (AMD EPYC 9755).", "rev-vdW-DF2 single points on 3 structures in our DFT code, with a search for lower electronic states (152 atoms): 776 s on 16 vCPUs (Intel Xeon).", "RPBE single points on 3 structures in our DFT code, with a search for lower electronic states (152 atoms): 759 s on 16 vCPUs (Intel Xeon).", "HSE06-D3(BJ) single points on 3 structures in our DFT code, with a search for lower electronic states (152 atoms): 7,384 s on 32 vCPUs (Intel Xeon).", "r²SCAN+rVV10 force constants by finite differences in our DFT code, 4 runs (144 to 152 atoms): 1,139 to 7,531 s each on 16 vCPUs (Intel Xeon).", "r²SCAN+rVV10 force constants by finite differences in our DFT code (8 atoms): 98 s on 8 vCPUs (AMD EPYC)."]}